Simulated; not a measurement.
{"formula": "KCoSnO4", "space_group": "P2/m", "property": "Mössbauer parameters", "of": {"nucleus": "119Sn"}, "method": {"name": "r²SCAN", "program": "dft", "known_error": "In our tests its isomer shifts missed 27 measured ones by 0.12 mm/s on average, and its splittings were typically a quarter off, and too large for tin(II)."}, "notes": ["The isomer shift is against CaSnO₃ or SnO₂, from the density at the nucleus by a straight line that is fitted to the measured shifts of 27 sites. How well it ranks similar crystals hasn't been tested.", "Spin–orbit coupling is left out, which can move the gradients at and beside Sn. In our tests it moved some heavy elements' by next to nothing, and Bi's in Bi₂Se₃ by over half.", "The remaining notes are on the crystal's structure and ground state.", "In a compound of low-spin Fe, Co or Ni without moments, the gap in r²SCAN+U can be too wide as well as too narrow."], "values": {"sites": {"Sn": {"isomer_shift_mm_per_s": 0.39, "quadrupole_splitting_mm_per_s": -0.83, "Vzz_1e21_V_per_m2": 9.77, "asymmetry": 0.4, "Vzz_axis": "along c"}}}, "structure": {"cell": {"a": 5.149, "b": 3.053, "c": 6.282, "beta": 90.98}, "sites": [["K", "1a", 0, 0, 0], ["Co", "1c", 0, 0, 0.5], ["Sn", "1h", 0.5, 0.5, 0.5], ["O", "2m", 0.3206, 0, 0.6652], ["O", "2n", 0.145, 0.5, 0.3416]], "relaxed_in": "r²SCAN+U (U = 2.3 eV on Co)", "starting_structure": "a calculated one, made by putting other elements into a structure from the Materials Project or the Crystallography Open Database and relaxing it with the learned potential PET-OMat"}, "ground_state": {"method": "r²SCAN+U", "program": "dft", "energy_above_hull_meV_per_atom": 34, "magnetic_order": "none"}, "notes_on_the_results": {"notes": ["The parameters are for atoms at rest. Velocities are for the γ ray of 23.87 keV. They are calculated without the U, on the structure that r²SCAN+U gave. The splitting has the sign of eQVzz, for the excited level's tabulated quadrupole moment Q of −132 mb (Stone, IAEA, INDC(NDS)-0833, 2021).", "By Löwdin's projections, Sn's valence shell holds 0.87 s and 1.47 p electrons, of which the p orbital along the axis of Vzz holds 0.47 electrons, and the two across it 0.50 each on average. These counts move charge from anions to cations, so they compare only between sites with like neighbours, and to about 0.03 electron. In our tests an imbalance of under 0.2 electron followed the gradient poorly. In a few test crystals an s electron was worth about +3.6 mm/s of shift, and a p electron −0.4."]}, "run_times": {"this_property": ["r²SCAN single point, 2 runs (7 atoms): 9 s (96 k-points) and 16 s (378 k-points) on 4 vCPUs (Intel Xeon).", "r²SCAN single point with electric field gradients (7 atoms, 378 k-points): 20 s on 4 vCPUs (Intel Xeon).", "r²SCAN single point (7 atoms, 378 k-points): 23 s on 4 vCPUs (Intel Xeon).", "Together these used 4.5 vCPU-minutes."]}}